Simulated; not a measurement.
{"formula": "MgMn2O4", "space_group": "Cm", "property": "surface energy and band edges", "of": {"face": "(1 0 0)", "terminations": ["O, with Mn2O2 at 0.18 Å, O at 0.38 Å and Mg at 1.23 Å beneath it as cut", "Mn, with 2 O at 0.91 Å beneath it as cut"]}, "method": {"name": "r²SCAN+U (U = 1.7 eV on Mn) on a slab", "program": "dft"}, "notes": ["The cut breaks 13.9 Mn–O (1.90 to 2.02 Å) and 2.8 Mg–O (2.05 Å) bonds per nm², for the two new faces together.", "The slab's two sides differ, so its energy and stress are their means, and any pair of numbers is in the order of the terminations.", "In the slab's middle, the orbitals that have a U started from the crystal's own filling. Near its faces they went on from a thinner slab's, which had started from that too. The free atoms were slightly shaken. The outer ions' other fillings weren't searched, and one may lie lower.", "The slab is bare and stoichiometric. A learned potential (PET-OMat) chose its cut and starting positions, from which r²SCAN+U relaxed it, with its middle held.", "The remaining notes are on the crystal's structure and ground state.", "In our tests on oxides, the gap in r²SCAN with a U missed measured ones by 0.5 eV on average, and was about as often too wide as too narrow.", "r²SCAN+U can choose the wrong magnetic order, or give one to a crystal that really has none."], "caution": "Some of these results are doubtful; see the notes after them.", "structure": {"cell": {"a": 10.19, "b": 6.014, "c": 6.002, "beta": 125.16}, "sites": [["Mg", "2a", 0, 0, 0], ["Mg", "2a", 0.3756, 0, 0.6034], ["Mn", "2a", -0.0001, 0, 0.5021], ["Mn", "2a", 0.6223, 0, 0.3965], ["Mn", "4b", 0.2491, 0.2497, 0.0013], ["O", "2a", 0.2278, 0, 0.714], ["O", "2a", 0.2447, 0, 0.2005], ["O", "2a", 0.7564, 0, 0.8075], ["O", "2a", 0.773, 0, 0.2867], ["O", "4b", 0.0136, 0.2249, 0.7494], ["O", "4b", 0.4838, 0.2796, 0.2508]], "relaxed_in": "r²SCAN+U (U = 1.7 eV on Mn)", "starting_structure": "a calculated one from the Alexandria database", "slab": {"atoms": 140, "thickness_A": 20.8, "surface_cell": {"a": 6.01, "b": 12.0, "gamma": 90.0}}}, "values": {"mean_surface_energy_J_per_m2": null, "ionisation_energy_eV": null, "electron_affinity_eV": null}, "ground_state": {"method": "r²SCAN+U", "program": "dft", "energy_above_hull_meV_per_atom": 18, "magnetic_order": "antiferromagnetic"}, "notes_on_the_results": {"notes": ["The slab, or the cell that it's set against, may not have kept the crystal's state of spins and orbitals. So its figures are unreliable, and none is given as a value.", "The remaining notes are on the crystal's structure and ground state.", "The crystal lies 18 meV per atom above another structure of this formula, a measured one (COD 1528844) in space group I4_1/amd."], "on_the_method": {"known_error": "None applies, since it gives no value."}}, "run_times": {"this_property": ["The learned potential PET-OMat, first guess at the structure, which DFT may not use (28 atoms): 10 s on 4 vCPUs (Intel Xeon).", "The learned potential PET-OMat, screening and relaxations of candidate slabs, 4 runs: from 2.5 min (at most 96 atoms, 1 face) to 5.3 min (at most 200 atoms, 6 faces) on 16 vCPUs (AMD EPYC), summing to 16 min.", "r²SCAN+U single point, 30 runs (spin-polarised): from 26 s (28 atoms, 120 k-points) to 26 min (84 atoms, 60 k-points, cell with vacuum) on 16 vCPUs, summing to 3.5 h.", "r²SCAN+U single point, 10 runs (140 atoms, spin-polarised, cell with vacuum): from 11 min (60 k-points) to 38 min (50 k-points) on 32 vCPUs, summing to 3.9 h.", "r²SCAN+U relaxation in a fixed cell, 19 runs (spin-polarised): from 1.8 min (28 atoms, 105 k-points, 7 steps) to 22 min (140 atoms, 12 k-points, cell with vacuum, 7 steps) on 16 vCPUs, summing to 2.6 h.", "r²SCAN+U relaxation in a fixed cell, 3 runs (140 atoms, spin-polarised, cell with vacuum): from 22 min (18 k-points, 13 steps) to 34 min (28 k-points, 8 steps) on 32 vCPUs (Intel Xeon), summing to 87 min.", "HSE06 single point with band energies (28 atoms, 24 k-points, bands at 1 k-point, spin-polarised): 64 s on 16 vCPUs (AMD EPYC).", "r²SCAN+U single point with band energies (28 atoms, 24 k-points, bands at 1 k-point, spin-polarised): 40 s on 4 vCPUs (Intel Xeon).", "r²SCAN+U single point with band energies, 5 runs (spin-polarised): from 24 s (28 atoms, 64 k-points, bands at 1 k-point) to 35 min (140 atoms, 15 k-points, bands at 22 k-points, cell with vacuum) on 16 vCPUs, summing to 89 min.", "r²SCAN+U single point with band energies, 2 runs (140 atoms, spin-polarised, cell with vacuum): 17 min (45 k-points, bands at 17 k-points) and 31 min (60 k-points, bands at 22 k-points) on 32 vCPUs (Intel Xeon).", "HSE06 single point, unfinished, 2 runs (84 atoms, 8 k-points, spin-polarised, cell with vacuum): 13 h each on 32 vCPUs (Intel Xeon).", "HSE06 single point, 4 runs (84 atoms, 6 k-points, spin-polarised, cell with vacuum): 64 min to 3.0 h each on 32 vCPUs, summing to 8.9 h.", "Together these used 1407 vCPU-hours.", "These runs were for 7 cuts of its faces together."]}}